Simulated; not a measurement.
{"formula": "HfCu", "space_group": "P4/nmm", "property": "Bader charges", "method": {"name": "r²SCAN, with Bader's analysis of the density", "program": "our DFT code", "known_error": "In our tests on over 100 crystals, our DFT code's and VASP's mean charges of an element differed by 0.01 e in the median, and by about 0.3 e at most, in perchlorates, where our DFT code's match a calculation with all the electrons."}, "notes": ["A Bader charge is not an oxidation state: in a salt it's usually smaller, and in an alloy it also counts how the atoms share the space.", "Our own script averages the atoms' charges, and gives any maximum of the density on a bond between two like atoms of a non-metal or metalloid to those atoms.", "Electrons between the atoms, as in an electride, count as an atom's unless the density has a maximum there.", "The values leave out spin–orbit coupling."], "caution": "Some of these results are doubtful; see the notes after them.", "values": {"mean_charges_e": {"Hf": null, "Cu": -0.72}, "mean_basin_volumes_Å3": {"Hf": 16.9, "Cu": 15.8}, "electrons_outside_the_atoms_per_formula_unit": null}, "structure": {"origin_choice": 2, "cell": {"a": 3.256, "c": 6.292}, "sites": [["Hf", "2c", 0.25, 0.25, 0.1581], ["Cu", "2c", 0.25, 0.25, 0.5974]], "relaxed_in": "r²SCAN", "starting_structure": "a calculated one, made by putting other elements into a structure from the Materials Project or the Crystallography Open Database and relaxing it with the learned potential PET-OMat"}, "ground_state": {"method": "r²SCAN", "program": "our DFT code", "energy_above_hull_meV_per_atom": 24, "magnetic_order": "none"}, "notes_on_the_results": {"notes": ["The density has maxima away from the nuclei, whose 0.13 electrons per formula unit belong to no atom.", "Some are so faint that a small change of the density could remove them. Hf has +0.85 e with them and about +0.72 without, so its charge is not settled.", "The remaining notes are on the crystal's structure and ground state.", "Only estimates put some other structures of this formula higher, so one may still be lower. They rest on stored DFT results in VASP's r²SCAN, shifted by a fit to the scale of our DFT code's r²SCAN. Only the shift depends on structures that a learned potential relaxed."]}, "run_times": {"this_property": ["Our DFT code, r²SCAN single point with Bader charges (4 atoms, 3,150 k-points): 30 s on 4 vCPUs (AMD EPYC)."]}}